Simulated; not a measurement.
{"formula": "CaCu2F8", "space_group": "I422", "property": "Seebeck coefficient against doping and temperature", "of": {"carriers": "holes"}, "method": {"name": "Boltzmann equation at a constant relaxation time, on HSE06's bands with spin–orbit coupling", "program": "The DFT code and BoltzTraP2 26.3.1", "known_error": "In our only tests with gaps over 1 eV in r²SCAN, on three oxides and TiCoSb, whose gaps reach 2.2 eV, it fell short of all 14 measured coefficients, typically by a third. Our tests had bands that were fitted to HSE06's levels at fewer k-points."}, "notes": ["Each mass is that of one parabolic band with as many holes and the same conductivity or Seebeck coefficient.", "The values without an axis are for grains of all orientations side by side.", "While one sign of carrier conducts, the coefficient depends on how the relaxation time changes with energy, and not on its length. The second set of values has scattering in proportion to the density of states, which in doped crystals missed measurements by more, nearly always falling short, and sometimes had the wrong sign.", "Doping only moves the Fermi level in the static crystal's bands, which is crude at 10²¹ per cm³. Phonon drag and polarons are left out, and whether the crystal can be so doped or so heated isn't calculated.", "The remaining notes are on the crystal's structure and ground state.", "In our tests on oxides and fluorides of Cu or Ag that is beyond divalent, the gap in r²SCAN was typically 45 to 65% narrower than HSE06's, which may itself be too wide."], "caution": "Some of these results are doubtful; see the notes after them.", "values": {"net_doping_per_cm3": [1e+18, 1e+19, 1e+20, 1e+21], "seebeck_coefficient_microvolt_per_K": {"300 K": [757, 558, 362, 180], "600 K": [849, 650, 452, 258], "900 K": [888, 690, 492, 294]}, "seebeck_coefficient_with_scattering_by_density_of_states_microvolt_per_K": {"300 K": [695, 496, 300, 115], "600 K": [785, 586, 388, 194], "900 K": [836, 638, 439, 242]}, "seebeck_coefficient_by_axis_microvolt_per_K": {"a": {"300 K": [750, 551, 354, 170], "600 K": [838, 640, 442, 247], "900 K": [881, 682, 484, 287]}, "c": {"300 K": [null, null, null, null], "600 K": [null, null, null, null], "900 K": [null, null, null, null]}}, "conductivity_over_relaxation_time_1e18_per_ohm_m_s": {"300 K": [0.0048, 0.048, 0.48, 4.4], "600 K": [0.0034, 0.034, 0.33, 3.2], "900 K": [0.0023, 0.023, 0.23, 2.2]}, "conductivity_over_relaxation_time_by_axis_1e18_per_ohm_m_s": {"a": {"300 K": [0.0069, 0.069, 0.68, 6.2], "600 K": [0.0044, 0.044, 0.44, 4.2], "900 K": [0.0029, 0.029, 0.29, 2.8]}, "c": {"300 K": [null, null, null, null], "600 K": [null, null, null, null], "900 K": [null, null, null, null]}}, "fermi_level_below_the_valence_band_top_eV": {"300 K": [-0.16, -0.1, -0.04, 0.03], "600 K": [-0.4, -0.28, -0.16, -0.03], "900 K": [-0.65, -0.48, -0.3, -0.11]}, "conductivity_mass_in_electron_masses": {"300 K": [5.9, 5.9, 5.9, 6.4], "600 K": [8.4, 8.4, 8.4, 8.8], "900 K": [12, 12, 12, 13]}, "seebeck_mass_in_electron_masses": {"300 K": [7.7, 7.7, 7.7, 8.1], "600 K": [7.8, 7.8, 7.8, 7.8], "900 K": [7.1, 7.1, 7.1, 7.0]}, "highest_power_factor_over_relaxation_time_1e10_W_per_m_K2_s": {"300 K": 14, "600 K": 21, "900 K": 19}, "doping_at_that_power_factor_per_cm3": {"300 K": 1e+21, "600 K": 1e+21, "900 K": 1e+21}, "seebeck_coefficient_at_that_power_factor_microvolt_per_K": {"300 K": 180, "600 K": 258, "900 K": 294}, "gap_of_these_bands_eV": 3.85}, "structure": {"cell": {"a": 5.328, "c": 10.213}, "sites": [["Ca", "2a", 0, 0, 0], ["Cu", "4d", 0, 0.5, 0.25], ["F", "16k", 0.1607, 0.327, 0.8698]], "relaxed_in": "r²SCAN", "starting_structure": "a calculated one from the Alexandria database"}, "ground_state": {"method": "r²SCAN", "program": "dft", "energy_above_hull_meV_per_atom": 75, "magnetic_order": "none"}, "notes_on_the_results": {"notes": ["The holes are so heavy that they may hop rather than move in bands, which the calculation assumes.", "HSE06's levels were calculated at every k-point. A rough fit to them, from r²SCAN's bands, served only to choose the first of those k-points.", "The bands have a gap of 3.85 eV, against a gap of 1.75 eV in r²SCAN with spin–orbit coupling.", "Within 0.3 eV of their top, the valence bands have maxima at the zone-boundary point k = (0, 0, 1) (one valley), at a point near k = (0, 0, 0.76) (2 valleys, in one spin–orbit branch, 0.06 eV lower), at the zone-boundary point k = (0, 0, 1) (one valley, 0.10 eV lower) and at the zone-boundary point k = (0, 0, 1) (one valley, 0.21 eV lower). Here k is in the reciprocal axes of the conventional cell. Valleys with a barrier of under 15 meV between them count as one. Where the coupling parts the spins, a valley that is named for a point may lie beside it. Where two bands cross, the interpolation can make the crossing look like a valley.", "The sums count the calculated bands' states within 1.2 eV of the band edges, with BoltzTraP2's limit on the Fermi function's argument (fd._FD_XMAX) set to 60. For the second set, our script finds the mean squared velocity at each energy in bins of 0.005 meV, on up to eight randomly shifted k-meshes.", "BoltzTraP2 interpolated the bands from 87 k-points that symmetry leaves distinct, and misses further points near the edges by about 1 meV. As a check, the sums were repeated with those further points in the interpolation, with other random shifts. That changes the given tables of Seebeck coefficients and conductivities by 5% or less, with a coefficient's size taken as at least 86 μV/K and at most 500. Any that it changes by over 10%, or doesn't give, is null, as is an axis's coefficient wherever its conductivity is. So is any mass or power factor that rests on one, or itself changes by over 10%, or whose best doping isn't settled.", "The highest power factor is sought among the dopings of 10¹⁷ to 10²¹ per cm³ that give the coefficient the carriers' own sign, and leave the Fermi level within 0.5 eV of the gap. At 300, 600 and 900 K it is still rising at one of those limits.", "The remaining notes are on the crystal's structure and ground state.", "The crystal's relaxation began in space group I222 with 11 atoms in the primitive cell, and ended within 0.03 Å of the higher symmetry of space group I422."]}, "run_times": {"this_property": ["r²SCAN+SOC single point with band energies, 4 runs (11 atoms, 72 k-points): from 10 s (bands at 11 k-points) to 18 s (bands at 72 k-points) on 16 vCPUs (AMD EPYC), summing to 57 s.", "Gaussian-process model of a hybrid's correction to the bands, 5 runs: 2 to 4 s each on 4 vCPUs, summing to 13 s.", "HSE06+SOC single point with band energies, 4 runs (11 atoms, 32 k-points, light settings): from 84 s to 1.7 min (both of those: bands at 13 k-points) on 16 vCPUs (AMD EPYC), summing to 6.2 min.", "HSE06+SOC single point with band energies (11 atoms, 32 k-points, bands at 135 k-points, light settings): 9.5 min on 16 vCPUs (Intel Xeon).", "BoltzTraP2, band interpolation and Boltzmann transport, 2 runs (11 atoms, 32 bands): 49 s (87 irreducible k-points) and 57 s (127 irreducible k-points) on 4 vCPUs (AMD EPYC).", "BoltzTraP2, band interpolation and search for valleys (11 atoms, 32 bands, 87 irreducible k-points): 4 s on 4 vCPUs (AMD EPYC).", "Together these used 4.6 vCPU-hours."]}}